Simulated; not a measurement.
{"formula": "Mg4MnAu5", "space_group": "P4/mmm", "property": "plasma frequency and Fermi velocity", "method": {"name": "r²SCAN", "program": "The DFT code and BoltzTraP2 26.3.1", "known_error": "In our tests on 28 metals, its plasma frequencies missed the measured ones by 13% in the median and were mostly too high, most of all in the magnets Fe and FeSn, at 1.7 and 2.6 times the measured."}, "notes": ["BoltzTraP2 interpolated the bands from 450 irreducible k-points. The sums over the Fermi surface are at 300 K, without spin–orbit coupling. The plasma frequency is Drude's, unscreened. All electrons are taken to have one mean free path λ, which isn't calculated. Correlations that make electrons heavier are left out.", "These are the figures of the magnetic order that is given, and can change much with that order.", "The remaining notes are on the crystal's structure and ground state.", "r²SCAN can give a metal moments that are too large, or that the real one lacks, and can choose the wrong order."], "values": {"plasma_frequency_eV": 6.96, "rms_fermi_velocity_1e5_m_per_s": 10.5, "resistivity_times_mean_free_path_1e-16_ohm_m2": 11.3, "lowest_plasma_frequency_eV": 6.42, "highest_plasma_frequency_eV": 7.22, "resistivity_times_mean_free_path_along_best_axis_1e-16_ohm_m2": 9.95, "resistivity_times_mean_free_path_along_worst_axis_1e-16_ohm_m2": 15.4}, "structure": {"cell": {"a": 3.255, "c": 16.331}, "sites": [["Mg", "2g", 0, 0, 0.1967], ["Mg", "2g", 0, 0, 0.3995], ["Mn", "1a", 0, 0, 0], ["Au", "1d", 0.5, 0.5, 0.5], ["Au", "2h", 0.5, 0.5, 0.0958], ["Au", "2h", 0.5, 0.5, 0.2984]], "relaxed_in": "r²SCAN", "starting_structure": "a calculated one from the Alexandria database"}, "ground_state": {"method": "r²SCAN", "program": "dft", "energy_above_hull_meV_per_atom": 8, "magnetic_order": "antiferromagnetic"}, "notes_on_the_results": {"notes": ["The plasma frequency is 7.22 eV in the ab plane and 6.42 along c, with a root mean square of 6.96. On their own k-mesh, these sums have 0.29 states per eV and atom at the Fermi level.", "The resistivity times λ is 9.95 × 10⁻¹⁶ Ω m² in the ab plane and 15.4 along c, with a harmonic mean of 11.3."]}, "run_times": {"this_property": ["r²SCAN single point with band energies, 11 runs (20 atoms, 242 k-points, spin-polarised): from 36 s (bands at 36 k-points) to 85 s (bands at 225 k-points) on 16 vCPUs (AMD EPYC), summing to 13 min.", "BoltzTraP2, band interpolation and Boltzmann transport, 4 runs (20 atoms, 26 bands): from 15 s (36 irreducible k-points) to 41 s (184 irreducible k-points) on 4 vCPUs (AMD EPYC), summing to 2.2 min.", "Together these used 3.6 vCPU-hours."]}}